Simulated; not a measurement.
{"formula": "C4H10Bi", "space_group": "P2_1/c", "property": "band gap", "method": {"name": "HSE06, without phonons or spin–orbit coupling, but for the values that name the coupling", "program": "dft", "known_error": ""}, "notes": ["The change that spin–orbit coupling makes to the gap is from HSE06 made self-consistent with it.", "Coordinates of k are in the reciprocal axes of the conventional cell."], "values": {"band_gap_eV": 3.2, "gap_type": "direct", "valence_top_at": "zone-boundary point k = (0.5, 0, 0)", "conduction_bottom_at": "zone-boundary point k = (0.5, 0, 0)", "least_direct_gap_eV": 3.2, "band_gap_with_spin_orbit_eV": 2.9, "least_direct_gap_with_spin_orbit_eV": 2.9}, "structure": {"cell": {"a": 9.316, "b": 7.007, "c": 9.564, "beta": 113.25}, "sites": [["C", "4e", 0.1294, 0.1148, 0.3689], ["C", "4e", 0.1646, 0.6192, 0.4985], ["C", "4e", 0.223, 0.1039, 0.5392], ["C", "4e", 0.3022, 0.672, 0.4592], ["Bi", "4e", 0.4423, 0.5838, 0.1135], ["H", "4e", 0.0193, 0.1924, 0.3415], ["H", "4e", 0.0811, 0.7365, 0.476], ["H", "4e", 0.0984, 0.5265, 0.8175], ["H", "4e", 0.1003, 0.4972, 0.4318], ["H", "4e", 0.1549, 0.0428, 0.5988], ["H", "4e", 0.1938, 0.1881, 0.3109], ["H", "4e", 0.2023, 0.5802, 0.6185], ["H", "4e", 0.264, 0.2439, 0.5886], ["H", "4e", 0.2654, 0.7175, 0.3409], ["H", "4e", 0.3834, 0.5529, 0.4781]], "relaxed_in": "r²SCAN+rVV10", "starting_structure": "a measured one from the Crystallography Open Database"}, "ground_state": {"method": "r²SCAN+rVV10", "program": "dft", "energy_above_hull_meV_per_atom": 133, "band_gap_eV": 2.74, "band_gap_with_spin_orbit_eV": 2.46, "magnetic_order": "none"}, "notes_on_the_results": {"notes": ["The remaining notes are on the crystal's structure and ground state.", "Its volume ends 8% smaller than in the measured structure from which it began. The calculation leaves out thermal and zero-point expansion."]}, "run_times": {"this_property": ["HSE06 single point with band energies (60 atoms, 24 k-points, bands at 4 k-points): 37 s on 32 vCPUs (Intel Xeon).", "HSE06 single point (60 atoms, 8 k-points): 9 s on 16 vCPUs (AMD EPYC).", "HSE06+SOC single point (60 atoms, 8 k-points): 2.3 min on 16 vCPUs (Intel Xeon).", "Together these used 59 vCPU-minutes."]}}